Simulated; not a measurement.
{"formula": "C4H10CuIN2", "space_group": "C2/m", "property": "spin–orbit splittings at the band edges", "method": {"name": "r²SCAN with spin–orbit coupling", "program": "dft", "known_error": "In our tests on 11 semiconductors with no atom heavier than tellurium, r²SCAN's split-off energies were typically 5% under the measured ones (in Carrier and Wei, arXiv:cond-mat/0403409), while its gaps are usually too narrow, and its spin splittings have had only one test against measurement (Sakano et al., arXiv:1205.3005)."}, "notes": ["The bands, and so the gap, were made self-consistent with spin–orbit coupling, with no atom moved.", "The crystal has an inversion, which with time reversal keeps every level twofold, so no band's spins are split.", "The remaining notes are on the crystal's structure and ground state.", "r²SCAN binds monovalent Cu in halides too weakly against divalent Cu and the metal, by 0.3 to 0.5 eV for each Cu atom in our tests against measurement. So it makes the real CuCl, CuBr and CuI unstable, and halides with less Cu too stable.", "r²SCAN+rVV10 puts Cu's and Ag's filled d levels too high, so such a compound's gap is typically 0.6 to 1.1 eV too narrow, and can close."], "values": {"r²SCAN_gap_without_the_coupling_eV": 2.48, "r²SCAN_gap_with_the_coupling_eV": 2.47, "valence_top_at": "Γ", "conduction_bottom_at": "Γ", "valence_spin_splitting_meV": 0, "valence_spin_splitting_coefficient_α_eV_Å": 0, "conduction_spin_splitting_meV": 0, "conduction_spin_splitting_coefficient_α_eV_Å": 0}, "structure": {"cell": {"a": 9.964, "b": 12.079, "c": 6.693, "beta": 120.22}, "sites": [["N", "8j", 0.1731, 0.1405, 0.4323], ["H", "8j", 0.028, 0.2346, 0.7681], ["H", "8j", 0.1003, 0.419, 0.3502], ["H", "8j", 0.1208, 0.25, 0.1645], ["H", "8j", 0.1302, 0.3448, 0.5964], ["H", "8j", 0.1481, 0.1277, 0.5612], ["Cu", "4i", 0.0873, 0, 0.2197], ["C", "8j", 0.0977, 0.2432, 0.3075], ["C", "8j", 0.157, 0.3465, 0.4568], ["I", "4i", 0.2163, 0, 0.9607]], "relaxed_in": "r²SCAN+rVV10", "starting_structure": "a measured one from the Crystallography Open Database"}, "ground_state": {"method": "r²SCAN+rVV10", "program": "dft", "energy_above_hull_meV_per_atom": 132, "magnetic_order": "none"}, "notes_on_the_results": {"notes": ["Without the coupling, neither edge is a threefold level that lies clear of the other bands, so no split-off energy is given.", "The remaining notes are on the crystal's structure and ground state.", "Its volume ends 6% smaller than in the measured structure from which it began. The calculation leaves out thermal and zero-point expansion."]}, "run_times": {"this_property": ["r²SCAN single point (36 atoms, 36 k-points): 15 s on 4 vCPUs (AMD EPYC).", "r²SCAN single point (36 atoms, 120 k-points): 12 s on 16 vCPUs (AMD EPYC).", "r²SCAN single point with band energies, 2 runs (36 atoms, 36 k-points): 7 s (bands at 5 k-points) and 11 s (bands at 76 k-points) on 16 vCPUs (AMD EPYC).", "r²SCAN+SOC single point with band energies (36 atoms, 36 k-points, with a search for the band edges over many further k-points): 21 s on 16 vCPUs (AMD EPYC).", "Together these used 15 vCPU-minutes."]}}